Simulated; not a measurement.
{"formula": "Tb", "space_group": "P6_3/mmc", "property": "the elastic constants, and the bulk, shear and Young's moduli", "method": {"name": "small strains, starting from the crystal as relaxed in PBE+D3", "program": "our DFT code", "run_in": "PBE+D3", "as_run": ["Our DFT code strained the relaxed crystal, in PBE+D3."], "in_general": "The cell is strained slightly along each independent direction, its atoms are relaxed, and the elastic constants are read from the stresses, in the ground state's own method and magnetic order. The moduli are Hill's means for a dense polycrystal at 0 K. They say how a perfect crystal gives at first, and nothing of when it yields or breaks. Our DFT code, VASP or ABINIT gives the forces and stresses, and our own scripts fit the constants to them. Outside our DFT code they also relax the atoms, and they correct VASP's stress for its cutoff.", "caveats": ["Our PAW files hold the 4f electrons of Tb in the core, as those of a trivalent ion, so its 4f moments and levels are left out unless a method treats that shell by name."]}, "notes": ["Our DFT code strained the relaxed crystal, in PBE+D3."], "structure": {"cell": {"a": 3.57, "c": 5.604}, "sites": [["Tb", "2c", "1/3", "2/3", 0.25]], "relaxed_in": "PBE+D3", "starting_structure": "a measured one from the Crystallography Open Database"}, "values": {"bulk_modulus_in_GPa": 41, "shear_modulus_in_GPa": 25, "Young's_modulus_in_GPa": 62}, "notes_on_the_results": {"notes": ["Elastic constants in GPa (atoms relaxed under strains of about 2%, x along a and y in the plane of a and b): C₁₁ = 72.9, C₁₂ = 21.7, C₁₃ = 23.5, C₃₃ = 85.9, C₄₄ = 22.4.", "A polycrystal, by Hill's mean: bulk modulus 40.9 GPa, shear modulus 24.8 GPa, Young's modulus 61.9 GPa, Poisson's ratio 0.25."]}, "run_times": {"this_calculation": ["Our DFT code, PBE+D3 relaxation in a fixed cell for the elastic constants, 2 runs (2 atoms, 7,935 k-points, 1 step): 8 to 9 s each on 4 vCPUs (Intel Xeon).", "Our DFT code, PBE+D3 relaxation in a fixed cell for the elastic constants, 2 runs (2 atoms, 7,935 k-points, 3 steps): 19 to 20 s each on 16 vCPUs.", "Together these used 12 vCPU-minutes."]}}